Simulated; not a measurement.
{"formula": "ScPt3Zn2", "space_group": "P-3m1", "property": "optical response and colour of a metal", "method": {"name": "r²SCAN", "program": "dft", "known_error": "In our tests on 21 metals, its reflectance near 633 nm missed the measured one by 4 percentage points in the median, but by 19 to 28 in copper, TiN and AuAl₂, and in an earlier test by 38 in VN."}, "notes": ["The spectrum is that of independent particles, without local fields or spin–orbit coupling. The free electrons' damping isn't calculated, but taken as 0.1 eV. The transitions between bands are smeared by 0.1 eV, and their lifetimes, which would smooth peaks and dips, are left out.", "A reflectance is a flat surface's at normal incidence, and the colour is that of its mirror reflection in daylight. They and ε are means over polarisations. The film is free-standing and has that mean ε, and the sunlight is AM1.5G. The sphere is far smaller than the wavelength, and a value for a range is a mean over photon energy.", "The lowest plasmon is taken as the first energy at which ε₁ rises through zero with an ε₂ under 2, or under 5 if that zero is sharp. The strongest peak of energy loss can lie far higher. Over 8 eV ε₁ often grazes zero, so the plasmon can be many eV wide, and another zero could have counted. Its energy hasn't been tested against measurement."], "structure": {"cell": {"a": 4.419, "c": 10.851}, "sites": [["Sc", "2d", "1/3", "2/3", 0.1714], ["Pt", "2c", 0, 0, 0.2634], ["Pt", "2d", "1/3", "2/3", 0.4233], ["Pt", "2d", "1/3", "2/3", 0.9177], ["Zn", "1a", 0, 0, 0], ["Zn", "1b", 0, 0, 0.5], ["Zn", "2d", "1/3", "2/3", 0.6663]], "relaxed_in": "r²SCAN", "starting_structure": "a calculated one from the Alexandria database"}, "values": {"unscreened_plasma_energy_of_free_electrons_eV": 5.52, "least_unscreened_plasma_energy_over_polarisations_eV": 4.78, "polarisation_of_plasmon_and_onset": "across c", "lowest_plasmon_eV": 12.57, "interband_onset_eV": null, "reflectance_percent": {"450 nm": 40, "550 nm": 54, "633 nm": 65, "650 nm": 67}, "permittivity_at_633_nm": {"ε1": -8.6, "ε2": 11}, "interband_ε2": {"0.5 eV": 84, "0.75 eV": 32, "1 eV": 20, "1.25 eV": 22, "1.5 eV": 18, "2 eV": 11, "3 eV": 8.8, "5 eV": 9.2}, "plasmonic_quality_−ε1/ε2_at_633_nm": 0.76, "colour_CIELAB": {"L*": 79, "a*": 4, "b*": 14, "C*": 15}, "sunlight_absorbed_by_an_opaque_piece_percent": 34, "daylight_through_a_10_nm_film_percent": 39, "width_of_hyperbolic_range_eV": 0.0, "absorption_of_a_small_sphere_in_water_um2_per_um3": {"400 to 700 nm": 25, "700 to 1350 nm": 4.4}, "mean_interband_ε2_from_800_to_2500_nm": 29}, "ground_state": {"method": "r²SCAN", "program": "dft", "energy_above_hull_meV_per_atom": 76, "magnetic_order": "none"}, "notes_on_the_results": {"notes": ["The free electrons' plasma energy is 5.52 eV (5.8 across c and 4.8 along c). The plasmon is given for light polarised across c, where the crystal conducts best. That polarisation's ε₁ first rises through zero at 2.67 eV, but with an ε₂ of 8.8 that is too damped to count as a plasmon. The lowest zero that is sharp, or has little loss, is the plasmon at 12.57 eV.", "Up to 8 eV, the mean ε₂ of the transitions between bands has a local peak of 11 at 4.4 eV. For light polarised across c, the ε₂ of the transitions between bands is already over 1 at 0.3 eV, the lowest energy that is looked at, so no onset is given. A clear window, in which it stays under 1 just above the plasmon, is looked for only where the plasmon lies under 5 eV.", "At 633 nm, depending on the polarisation, it reflects 67% across c and 61% along c, a contrast of 6 points.", "The absorption of a small sphere of it in water has no strong, clear peak between 0.5 and 5 eV, but rises to 53 μm² per μm³ by 5 eV. The sphere's plasmon needs ε₁ near −3.5 and a small ε₂.", "From 2.68 eV to 2.85 eV, ε₁ is negative for one polarisation and positive for another, and that is the widest of several such stretches. But to count as hyperbolic it has to be larger in size than ε₂ in both, and no such range is 0.05 eV wide. Within that stretch it comes nearest at 2.79 eV, where ε is 0.54 + 9.3i across c and −0.56 + 8.1i along c."]}, "run_times": {"this_property": ["r²SCAN single point with independent-particle optics (12 atoms, 400 k-points, 187 bands, k·p interpolation between the k-points): 3.7 min on 4 vCPUs (Intel Xeon)."]}}